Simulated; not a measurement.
{"material": "amorphous SiO₂/largely crystalline HfO₂ with an oxide layer of 75% Ti and 25% In", "family": "dipole layers between amorphous silica and largely crystalline hafnia", "design": {"dopant": "In", "codopant": "Ti", "share": 75}, "added_cations_1e14_per_cm2": {"In": 1.81, "Ti": 5.44}, "method": "Learned potentials made this structure. NEP89 quenched the two films, and PET-MAD relaxed them, and then, with every mass set to 25 u, melted the middle of the stack at 5000 K, held it at 3200 K for 4.5 ps, cooled it to 1400 K in 9 ps and then to 100 K, and relaxed it. r²SCAN at 500 eV (PAW, Γ point, dipole correction) then relaxed it for up to 12 steps, towards 0.12 eV/Å. Atoms tagged 0 stayed where the potentials put them, and those tagged 2 moved as one body. The undoped stacks' and crystalline oxides' values were calculated beforehand in the DFT code, with the same PAW files. A threshold shift is the vacuum step of a blank, which is the same stack with a layer of HfO₂, less this stack's.", "check_against_measurements": "This method missed its check: for six elements, differences between mean shifts were 0.32 V off, where 0.25 was allowed and predicting no change gives 0.44. That supports a large change's direction, and not its size. The other quantities are unchecked. No measured shift was compared for In. Measured with Ti alone, in other stacks: about +0.25 V for 1 nm of its oxide (Maeng et al., Applied Physics Letters 96, 082905, 2010).", "limits": "There is no silicon channel, gate metal or fixed charge, and the layer was put at the interface by hand. The potentials have no explicit long-range electrostatics. PET-MAD's energies favour large dipoles more than r²SCAN's do, so it probably exaggerates differences between layers. The slab's free faces can set its gap. The melt's height is fixed by an assumed volume for each oxide, which the added thickness mostly repeats.", "note": "This is one small glass. Its step scatters from glass to glass by 0.6 to 1.2 V, depending on the layer, so only the mean of many is a prediction. A state's shares are as the DFT code divides it among the atoms, and another division would give other shares.", "zero_of_the_shifts": "The blank only adds HfO₂ to HfO₂, which should shift nothing, yet its vacuum step lies 0.26 ± 0.05 V from that of the stack with no layer, for an unknown cause. So the zero of these shifts is unsure by about that much, and those from the blank were mostly more negative than the measured ones. This layer's mean shift is negative from the blank and positive from the stack with no layer, so the calculation doesn't show which way it moves a threshold.", "threshold_shift_of_all_cells_V": {"mean": -0.133, "standard_error": 0.06, "cells": 127, "mean_from_the_stack_with_no_layer": 0.128}, "r2SCAN": {"vacuum_step_hafnia_less_silica_eV": -1.624, "slab_gap_eV": 3.288, "highest_filled_state_shares": {"O": 0.94, "Si": 0.0, "Hf": 0.05, "Ti": 0.0, "In": 0.01}, "lowest_empty_state_shares": {"O": 0.19, "Si": 0.01, "Hf": 0.03, "Ti": 0.77, "In": 0.0}, "threshold_shift_V": 0.74, "largest_force_left_eV_per_angstrom": 0.055, "dopants": {"In": {"effective_coordination_number": 4.42, "oxygen_bond_angstrom": 2.088, "share_of_its_oxygens_on_Si": 0.29, "share_of_its_oxygens_on_Hf": 0.43}, "Ti": {"effective_coordination_number": 4.45, "oxygen_bond_angstrom": 1.879, "share_of_its_oxygens_on_Si": 0.24, "share_of_its_oxygens_on_Hf": 0.68}}, "Si_O_Si_bridges": 44, "oxygens_on_one_Si": 8, "O_O_bonds": 0}, "structure_from_the_learned_potentials": {"cell_angstrom": [10.5, 10.5, 29.0], "elements": "O Si O O O O Si O O O Si O O Si O O Si Si Si O O Si O O O Si Si O Si O O O Si O O Si Si O O Si O Si O Si O O O O Si Si O O Si O O Si O O Si O O O O O O O Si O O O Si O O O Hf O O O O O Hf O O Hf O O Hf O O O Hf O O O Hf O O O Hf O Hf O O O O O O O O O O O Hf O O Hf Hf Hf O O Hf O O Hf Hf Hf Hf Hf Hf Hf O O O Hf Hf Hf O O O O O O Hf O O O O Ti In O Ti O O Ti O O Ti O O O Ti O O Ti O In O", "tags": "01001000101100110111010010110011010010011000100000010010000101110110111111221222111211221221211221211122211212222211212222212122211111112111121211111111111111111111111", "positions_angstrom": [[7.891, 5.193, 6.496], [8.619, 1.976, 11.394], [6.822, 0.282, 8.225], [1.609, 0.13, 8.176], [1.854, 1.72, 10.411], [0.536, 1.276, 6.054], [8.693, 3.921, 7.16], [8.406, 7.182, 8.197], [3.369, 9.276, 12.002], [0.491, 7.145, 8.089], [8.795, 4.733, 10.26], [7.821, 1.832, 10.004], [2.058, 3.404, 5.546], [9.74, 7.282, 9.136], [9.744, 6.091, 10.274], [7.013, 9.091, 10.28], [4.563, 2.6, 8.434], [2.211, 8.559, 11.144], [4.604, 5.186, 13.842], [7.296, 5.163, 10.685], [5.439, 8.671, 7.929], [10.186, 10.202, 10.393], [3.94, 5.146, 5.407], [1.858, 6.798, 5.816], [2.527, 5.521, 10.216], [4.308, 0.776, 6.106], [6.015, 5.997, 11.215], [1.125, 9.726, 10.934], [6.03, 9.64, 9.079], [7.02, 7.79, 6.023], [5.748, 9.977, 12.423], [3.923, 1.367, 12.006], [7.302, 1.797, 8.492], [9.645, 8.774, 9.801], [4.41, 7.724, 5.661], [0.564, 7.515, 6.493], [6.871, 8.886, 11.922], [9.622, 7.086, 5.865], [4.414, 2.258, 5.357], [3.086, 2.461, 11.14], [9.447, 0.557, 11.573], [1.221, 1.483, 8.978], [6.127, 2.892, 8.532], [3.434, 6.524, 6.143], [5.32, 5.094, 12.383], [3.928, 3.719, 7.48], [5.436, 10.142, 5.748], [4.317, 1.161, 7.697], [8.194, 6.815, 6.616], [3.628, 3.622, 5.891], [8.135, 2.38, 7.208], [1.64, 7.288, 11.955], [0.884, 2.815, 6.475], [3.536, 6.479, 7.753], [10.206, 0.949, 9.298], [1.424, 10.497, 6.554], [8.848, 4.271, 8.72], [2.868, 0.084, 5.818], [5.616, 8.594, 6.312], [9.344, 3.501, 11.209], [0.703, 9.109, 6.235], [6.452, 7.33, 12.003], [3.058, 5.669, 13.567], [4.819, 10.311, 9.985], [10.112, 3.799, 6.386], [4.034, 2.89, 9.915], [3.479, 6.558, 9.38], [1.507, 2.741, 7.991], [4.991, 6.334, 10.001], [7.91, 9.194, 13.124], [4.44, 10.395, 11.576], [2.895, 8.032, 9.758], [8.801, 0.519, 15.249], [6.701, 3.394, 19.384], [10.148, 0.628, 22.114], [8.401, 10.012, 21.827], [10.076, 6.149, 19.925], [6.649, 9.69, 23.638], [8.399, 7.288, 21.635], [8.396, 2.038, 21.627], [1.69, 6.044, 15.175], [6.566, 8.659, 19.193], [3.243, 6.08, 19.944], [4.898, 8.542, 23.216], [0.563, 5.352, 13.446], [4.444, 8.39, 17.468], [1.397, 8.544, 23.219], [1.397, 4.765, 21.829], [6.702, 0.978, 20.066], [4.897, 10.013, 21.824], [8.397, 3.289, 23.213], [10.14, 3.429, 19.79], [8.398, 4.763, 21.827], [10.404, 5.499, 16.032], [10.212, 4.948, 18.261], [3.149, 1.997, 23.583], [3.152, 7.248, 23.592], [10.188, 8.663, 19.944], [6.648, 5.877, 22.118], [5.204, 6.336, 14.863], [3.269, 10.066, 17.957], [0.477, 1.146, 17.717], [4.895, 4.765, 21.828], [6.644, 7.249, 23.586], [6.647, 1.997, 23.581], [5.011, 5.949, 17.878], [2.673, 7.68, 15.57], [4.894, 7.289, 21.632], [4.624, 3.339, 17.85], [4.895, 2.038, 21.627], [10.144, 1.996, 23.586], [1.397, 10.014, 21.826], [3.147, 0.628, 22.112], [1.394, 7.291, 21.637], [3.099, 0.832, 19.636], [8.349, 7.398, 19.476], [8.399, 8.541, 23.218], [9.564, 1.842, 16.5], [3.146, 9.69, 23.639], [1.394, 2.041, 21.629], [4.896, 3.289, 23.213], [10.149, 9.688, 23.642], [10.145, 7.246, 23.595], [3.088, 4.729, 18.38], [10.147, 5.879, 22.121], [1.305, 2.261, 19.445], [1.396, 3.292, 23.215], [6.649, 0.626, 22.111], [3.146, 5.88, 22.12], [6.696, 4.569, 17.786], [3.084, 3.312, 19.824], [3.278, 8.626, 19.704], [6.632, 6.244, 20.017], [8.391, 2.212, 19.549], [4.931, 7.411, 19.459], [4.933, 2.049, 19.483], [6.647, 4.438, 23.641], [8.34, 0.815, 17.988], [6.083, 1.204, 14.734], [6.781, 9.49, 16.144], [8.727, 8.865, 17.991], [10.147, 4.437, 23.643], [1.492, 7.651, 19.558], [3.146, 4.438, 23.643], [2.477, 3.641, 12.024], [10.05, 2.964, 14.946], [8.296, 5.909, 18.012], [7.323, 10.342, 14.542], [6.793, 3.149, 14.06], [8.012, 4.826, 14.03], [1.923, 5.434, 11.986], [1.438, 6.236, 18.126], [3.19, 0.874, 16.522], [4.204, 6.954, 16.271], [5.301, 0.549, 18.031], [8.84, 3.374, 17.672], [6.927, 9.961, 17.862], [4.742, 3.67, 14.392], [6.652, 3.425, 16.219], [1.324, 9.226, 18.116], [9.683, 4.636, 14.488], [1.373, 3.677, 17.934], [7.688, 1.991, 12.681], [10.121, 9.944, 18.607], [10.114, 0.825, 20.002], [4.747, 2.128, 16.06], [3.121, 5.26, 16.276]]}, "structure_after_r2SCAN": {"cell_angstrom": [10.5, 10.5, 29.0], "elements": "O Si O O O O Si O O O Si O O Si O O Si Si Si O O Si O O O Si Si O Si O O O Si O O Si Si O O Si O Si O Si O O O O Si Si O O Si O O Si O O Si O O O O O O O Si O O O Si O O O Hf O O O O O Hf O O Hf O O Hf O O O Hf O O O Hf O O O Hf O Hf O O O O O O O O O O O Hf O O Hf Hf Hf O O Hf O O Hf Hf Hf Hf Hf Hf Hf O O O Hf Hf Hf O O O O O O Hf O O O O Ti In O Ti O O Ti O O Ti O O O Ti O O Ti O In O", "tags": "01001000101100110111010010110011010010011000100000010010000101110110111111221222111211221221211221211122211212222211212222212122211111112111121211111111111111111111111", "positions_angstrom": [[7.891, 5.193, 6.496], [8.676, 1.939, 11.357], [6.822, 0.282, 8.225], [1.609, 0.13, 8.176], [1.844, 1.719, 10.415], [0.536, 1.276, 6.054], [8.693, 3.921, 7.16], [8.406, 7.182, 8.197], [3.408, 9.242, 12.014], [0.491, 7.145, 8.089], [8.828, 4.729, 10.252], [7.829, 1.804, 9.999], [2.058, 3.404, 5.546], [9.74, 7.282, 9.136], [9.783, 6.079, 10.263], [7.011, 9.036, 10.236], [4.563, 2.6, 8.434], [2.255, 8.556, 11.113], [4.588, 5.109, 13.632], [7.332, 5.187, 10.607], [5.439, 8.671, 7.929], [10.23, 10.186, 10.372], [3.94, 5.146, 5.407], [1.858, 6.798, 5.816], [2.571, 5.509, 10.143], [4.308, 0.776, 6.106], [6.033, 5.97, 11.124], [1.187, 9.728, 10.871], [6.03, 9.64, 9.079], [7.02, 7.79, 6.023], [5.799, 9.959, 12.424], [3.921, 1.339, 12.021], [7.302, 1.797, 8.492], [9.65, 8.763, 9.816], [4.41, 7.724, 5.661], [0.564, 7.515, 6.493], [6.873, 8.822, 11.859], [9.622, 7.086, 5.865], [4.414, 2.258, 5.357], [3.087, 2.44, 11.145], [9.535, 0.553, 11.56], [1.221, 1.483, 8.978], [6.127, 2.892, 8.532], [3.434, 6.524, 6.143], [5.317, 4.967, 12.186], [3.928, 3.719, 7.48], [5.436, 10.142, 5.748], [4.317, 1.161, 7.697], [8.194, 6.815, 6.616], [3.628, 3.622, 5.891], [8.135, 2.38, 7.208], [1.628, 7.292, 11.872], [0.884, 2.815, 6.475], [3.536, 6.479, 7.753], [10.205, 0.939, 9.276], [1.424, 10.497, 6.554], [8.848, 4.271, 8.72], [2.868, 0.084, 5.818], [5.616, 8.594, 6.312], [9.365, 3.472, 11.178], [0.703, 9.109, 6.235], [6.374, 7.297, 11.975], [3.099, 5.722, 13.38], [4.841, 10.312, 10.005], [10.112, 3.799, 6.386], [4.043, 2.85, 9.923], [3.52, 6.567, 9.352], [1.507, 2.741, 7.991], [5.043, 6.335, 9.905], [8.014, 9.141, 12.936], [4.465, 10.375, 11.593], [2.972, 8.048, 9.742], [9.059, 0.366, 14.889], [6.821, 3.188, 18.967], [10.301, 0.432, 21.665], [8.554, 9.816, 21.378], [10.314, 6.004, 19.505], [6.802, 9.494, 23.19], [8.552, 7.092, 21.186], [8.549, 1.842, 21.179], [1.702, 6.037, 15.092], [6.728, 8.501, 18.846], [3.322, 5.918, 19.505], [5.05, 8.346, 22.768], [0.623, 5.385, 13.323], [4.687, 8.307, 17.107], [1.55, 8.348, 22.771], [1.55, 4.57, 21.381], [6.88, 0.739, 19.574], [5.05, 9.817, 21.376], [8.55, 3.093, 22.765], [10.302, 3.256, 19.408], [8.551, 4.567, 21.379], [10.369, 5.396, 15.784], [10.343, 4.78, 17.866], [3.302, 1.801, 23.135], [3.305, 7.052, 23.143], [10.321, 8.504, 19.528], [6.801, 5.681, 21.67], [5.324, 6.261, 14.549], [3.376, 9.884, 17.543], [0.671, 1.001, 17.327], [5.048, 4.569, 21.38], [6.797, 7.053, 23.138], [6.8, 1.801, 23.133], [5.091, 5.847, 17.519], [2.775, 7.648, 15.371], [5.047, 7.094, 21.183], [4.765, 3.171, 17.368], [5.048, 1.843, 21.179], [10.297, 1.8, 23.138], [1.55, 9.818, 21.378], [3.3, 0.432, 21.664], [1.547, 7.096, 21.189], [3.198, 0.658, 19.206], [8.509, 7.303, 19.07], [8.552, 8.346, 22.769], [9.791, 1.728, 16.092], [3.299, 9.494, 23.191], [1.547, 1.845, 21.181], [5.049, 3.093, 22.765], [10.302, 9.492, 23.194], [10.298, 7.05, 23.147], [3.249, 4.566, 17.952], [10.3, 5.683, 21.673], [1.462, 2.094, 19.026], [1.549, 3.096, 22.767], [6.802, 0.43, 21.663], [3.299, 5.684, 21.672], [6.826, 4.615, 17.538], [3.269, 3.142, 19.385], [3.389, 8.457, 19.278], [6.762, 6.04, 19.554], [8.545, 2.061, 19.105], [5.07, 7.299, 19.062], [5.085, 1.896, 19.029], [6.8, 4.242, 23.193], [8.512, 0.69, 17.538], [6.319, 1.347, 14.718], [6.935, 9.515, 15.81], [8.848, 8.746, 17.598], [10.3, 4.241, 23.195], [1.603, 7.462, 19.115], [3.298, 4.242, 23.195], [2.484, 3.627, 12.017], [10.093, 2.914, 14.55], [8.487, 5.818, 17.683], [7.48, 10.433, 14.241], [6.87, 3.264, 13.852], [8.134, 4.86, 13.446], [1.945, 5.44, 11.882], [1.566, 6.133, 17.563], [3.184, 0.631, 16.057], [4.34, 6.894, 15.93], [5.343, 0.396, 17.637], [9.026, 3.19, 17.304], [7.046, 9.901, 17.544], [4.737, 3.584, 14.168], [6.979, 3.949, 15.807], [1.44, 9.037, 17.692], [9.69, 4.614, 14.187], [1.528, 3.537, 17.52], [7.729, 1.863, 12.647], [10.269, 9.793, 18.174], [10.262, 0.649, 19.569], [4.595, 1.982, 15.606], [3.264, 5.163, 15.89]]}, "run_times": ["melt and quench of 2 cells with the learned potential PET-MAD, 64 runs (167 atoms): 2,274 to 6,223 s each on 4 vCPUs (AMD EPYC, Intel Xeon).", "r²SCAN relaxation, 128 runs (167 atoms): 106 to 886 s each on 16 vCPUs (AMD EPYC, Intel Xeon).", "HSE06 single point, 4 runs (167 atoms): 436 to 831 s each on 16 vCPUs (AMD EPYC, Intel Xeon)."]}